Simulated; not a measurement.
{"formula": "BaMnBiF", "space_group": "P4/nmm", "property": "effective masses", "method": {"name": "r²SCAN+rVV10 without spin–orbit coupling or phonons, as the bare bands' conductivity masses, averaged over each edge's carriers at 300 K", "program": "The DFT code and BoltzTraP2 26.3.1", "known_error": "We have no test on magnets, whose masses depend strongly on the functional."}, "notes": ["A carrier's mass is the harmonic mean over directions.", "The distance to the next band is the least at one k-point, among the states within 0.1 eV of the edge.", "Spin–orbit coupling on its heavy atoms can change the masses markedly.", "Spin–orbit coupling splits a degenerate valence top, and can make the holes' density-of-states mass lighter.", "The moments are held in their order, which a real crystal may have lost at 300 K. Another order, even of nearly the same energy, can halve or double a heavy mass.", "Values are capped at 50 mₑ. A heavier mass is only rough, and the interpolation's noise can make it far too light.", "The remaining notes are on the crystal's structure and ground state.", "Without spin–orbit coupling, the gap in r²SCAN+rVV10 of a compound of Pb, Bi or Po can be far wider than the real one, as it is in PbTe and Bi₂Te₃.", "With spin–orbit coupling a gap in r²SCAN+rVV10 is usually too narrow, so it needn't be nearer the real one than the gap without.", "r²SCAN+rVV10 can choose the wrong magnetic order, or give one to a crystal that really has none."], "caution": "Some of these results are doubtful; see the notes after them.", "values": {"electron_mass_mₑ": 1.7, "electron_masses_by_direction_mₑ": {"in the ab plane": 1.6, "along c": 1.9}, "electron_density_of_states_mass_mₑ": 2.9, "effective_density_of_conduction_states_at_300_K_per_cm3": 1.3e+20, "conduction_bottom_at": "M", "distance_to_the_next_conduction_band_of_its_spin_eV": 0.0, "hole_mass_mₑ": 0.52, "hole_masses_by_direction_mₑ": {"in the ab plane": 0.35, "along c": "over 50"}, "hole_density_of_states_mass_mₑ": 3.1, "effective_density_of_valence_states_at_300_K_per_cm3": 1.4e+20, "valence_top_at": "Γ", "distance_to_the_next_valence_band_of_its_spin_eV": 0.0}, "structure": {"origin_choice": 2, "cell": {"a": 4.528, "c": 9.777}, "sites": [["Ba", "2c", 0.25, 0.25, 0.358], ["Mn", "2a", 0.75, 0.25, 0], ["Bi", "2c", 0.25, 0.25, 0.8259], ["F", "2b", 0.75, 0.25, 0.5]], "relaxed_in": "r²SCAN+rVV10", "starting_structure": "a calculated one from the Open Quantum Materials Database"}, "ground_state": {"method": "r²SCAN+rVV10", "program": "dft", "energy_above_hull_meV_per_atom": 0, "magnetic_order": "antiferromagnetic"}, "notes_on_the_results": {"notes": ["Two bands of one spin meet at the conduction bottom.", "Holes, whose edge lies at Γ: 0.35 mₑ in the ab plane and 200 along c, with a harmonic mean of 0.52. Their density-of-states mass, with all bands and valleys, is 3.10 mₑ. Two bands of one spin meet at the edge.", "HSE06 puts the conduction bottom at Γ, so the electrons' masses may differ from these."]}, "run_times": {"this_property": ["r²SCAN+rVV10 single point with band energies, 6 runs (8 atoms, 192 k-points, spin-polarised): from 30 s (bands at 193 k-points) to 57 s (bands at 320 k-points) on 16 vCPUs (AMD EPYC), summing to 4.1 min.", "r²SCAN+rVV10 single point with band energies (8 atoms, 192 k-points, bands at 1 k-point, spin-polarised): 58 s on 4 vCPUs (AMD EPYC).", "BoltzTraP2, band interpolation and Boltzmann transport (8 atoms, 8 bands, 693 irreducible k-points): 18 s on 4 vCPUs (Intel Xeon).", "Together these used 71 vCPU-minutes."]}}